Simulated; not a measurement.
{"material": "NbNi₃ on 3C-SiC(110)", "family": "contacts to silicon carbide", "design": {"semiconductor": "3C-SiC", "face": "(110)", "contact": "NbNi3"}, "name": "NbNi₃ on 3C-SiC(110)", "semiconductor": "3C-SiC", "semiconductor_face": "(110)", "contact": "NbNi3", "contact_structure": "relaxed from COD 1522733", "contact_space_group": "Pmmn", "spin": "none, so any magnetic order is left out", "terminating_element": null, "segregated_element": null, "method": "Periodic cells of alternating semiconductor and contact, each with two interfaces and its own orientation of the contact, which takes the strain. The learned potential PET-MAD chose each cell's endings and arrangement. Our DFT code then relaxed all but the semiconductor's middle in r²SCAN (PAW, 480 eV). A barrier joins r²SCAN's Fermi level to the bulk's HSE06 band edges through the electrostatic potential in that middle, with spin–orbit coupling in the valence edge. It and the interface energy are means of the cell's two interfaces. The interface energy is against the bulk semiconductor and the strained contact, whose strain energy is the learned potential's, at the chemical potentials given, which are in the middle of any range that is left free, and against the pure element for any added atoms. That with no reservoir has each cell at the potentials that favour it least, of those that the two crystals allow. A relaxation has settled once its forces are under 0.12 eV/Å and the next step promises under 0.03 eV, or once they are under 0.35 eV/Å and two steps have gained under 0.03 eV.", "check_against_measurements": {"summary": "This method failed its comparison with measurements on such contacts. Against 8 published barriers of cleanly laid or reacted contacts on bare 6H-SiC, it was 0.39 eV off (root mean square), and 0.18 eV too high on average. Seven more, on oxygen-covered 3C-SiC, were 0.71 eV too low. Over all 15, the difference between two contacts was 0.51 eV off, which is worse than the 0.41 eV of predicting none, and had the right sign in only 12 of 23 pairs that differ by 0.2 eV or more. Most compounds, and interface energies, are unchecked. The calculated gaps are 0.11 to 0.14 eV under the measured ones in Hara's thesis (Kyoto University). So these values are this method's, and aren't known to be a real contact's.", "properties": {}}, "notes": ["with one cell, the barrier is that of the arrangement found, and another search could give a different one", "every interface is clean and at 0 K; the search lets the outer 3 to 4 Å of each crystal mix, which for a reactive metal can take up most or all of the contact, as that may be only 11 Å thick", "the search is short and can miss the lowest arrangement, and the barriers have no image lowering or band bending", "the k-mesh is shifted to leave out the zone's centre, so states at a band's very edge aren't sampled; a negative barrier means that the Fermi level lies in the band, and its size is rough", "VASP supplied the band edges' small steps from the k-mesh to the true extrema, and the spin–orbit shift"], "electron_barrier_eV": 0.51, "hole_barrier_eV": 1.71, "hse06_band_gap_eV": 2.22, "interface_energy_J_per_m2": 1.67, "interface_energy_with_no_reservoir_J_per_m2": 1.96, "values_are": "means over the cells", "cells_without_a_result": 0, "barrier_standard_error_eV": 0.33, "barrier_standard_error_is": "from the difference between a cell's two interfaces", "chemical_potentials_against_the_elements_eV": {"Si": -0.36, "C": -0.36, "Nb": -0.56, "Ni": -0.19}, "cells": [{"contact_face": "(110)", "contact_strains_percent": [-3.5, -6.6], "area_angstrom2": 53.6, "formula": "C51Nb16Ni49Si56", "electron_barrier_eV": 0.51, "hole_barrier_eV": 1.71, "interface_energy_J_per_m2": 1.67, "rough_electron_barriers_at_the_semiconductors_upper_and_lower_faces_from_the_field_in_its_middle_eV": [0.19, 0.84], "k_mesh": [4, 4, 1], "largest_force_eV_per_angstrom": 0.09, "relaxation_settled": true, "thickest_mixed_layer_angstrom": 0.0, "contact_atoms": 65, "contact_atoms_over_3.6_angstrom_from_the_semiconductors": 41, "structure_from_the_learned_potential": {"lattice_angstrom": [[6.157, 4.354, 0.0], [-6.157, 4.354, 0.0], [0.266, 3.517, 35.424]], "species": ["Ni", "Ni", "Ni", "Ni", "Nb", "Nb", "Nb", "Nb", "Ni", "Ni", "Ni", "Ni", "Ni", "Ni", "C", "C", "Si", "Si", "Si", "Si", "Si", "Si", "Si", "Si", "C", "C", "C", "C", "C", "C", "C", "C", "Si", "Si", "Si", "Si", "Si", "C", "Si", "C", "Si", "C", "Si", "C", "Si", "C", "Si", "C", "Si", "C", "Si", "C", "Si", "C", "Si", "C", "Si", "C", "Si", "C", "Si", "C", "Si", "C", "Si", "C", "Si", "C", "Si", "C", "Si", "C", "Si", "C", "Si", "C", "Si", "C", "Si", "C", "Si", "C", "Si", "C", "Si", "C", "Si", "C", "Si", "C", "Si", "C", "Si", "C", "Si", "C", "Si", "C", "Si", "C", "Si", "Si", "Si", "C", "C", "Si", "C", "C", "C", "C", "Si", "Si", "C", "Si", "C", "Si", "Si", "Si", "Si", "Si", "C", "Ni", "Ni", "Ni", "Ni", "Ni", "Ni", "Ni", "Nb", "Nb", "Nb", "Nb", "Ni", "Ni", "Ni", "Ni", "Ni", "Ni", "Ni", "Ni", "Ni", "Ni", "Ni", "Ni", "Nb", "Nb", "Nb", "Nb", "Ni", "Ni", "Ni", "Ni", "Ni", "Ni", "Ni", "Ni", "Ni", "Ni", "Ni", "Ni", "Nb", "Nb", "Nb", "Nb", "Ni", "Ni", "Ni", "Ni", "Ni", "Ni", "Ni", "Ni"], "cartesian_positions_angstrom": [[4.192, 3.419, -13.393], [-1.964, 3.418, -13.393], [1.152, 6.426, -13.348], [1.152, 2.073, -13.347], [-5.959, 4.308, -12.64], [0.198, 4.308, -12.639], [-2.778, 5.576, -12.369], [3.378, 5.577, -12.369], [2.335, 3.394, -11.724], [-3.823, 3.394, -11.724], [-0.68, 2.259, -11.51], [-0.68, 6.613, -11.51], [1.413, 5.643, -10.718], [1.413, 1.29, -10.718], [-1.555, 5.46, -10.057], [-1.555, 1.106, -10.057], [-0.154, 4.18, -10.046], [-0.154, 8.534, -10.047], [3.049, 4.421, -9.894], [-3.108, 4.421, -9.895], [1.548, 6.51, -8.54], [1.548, 2.156, -8.54], [-1.545, 6.517, -8.492], [-1.545, 2.164, -8.492], [-0.004, 3.238, -8.444], [-0.004, 7.592, -8.445], [3.082, 3.269, -8.432], [-3.075, 3.269, -8.432], [1.54, 1.089, -6.95], [1.54, 5.442, -6.95], [-1.541, 1.087, -6.936], [-1.542, 5.44, -6.936], [0.002, 4.355, -6.931], [0.002, 0.001, -6.931], [3.079, 4.357, -6.907], [-3.079, 4.357, -6.907], [1.537, 6.53, -5.398], [0.0, 3.269, -5.389], [-1.537, 6.531, -5.391], [-3.079, 3.263, -5.38], [-1.537, 2.177, -5.391], [3.078, 3.263, -5.381], [1.537, 2.177, -5.398], [0.0, 7.622, -5.389], [-3.079, 4.354, -3.848], [1.539, 5.442, -3.848], [0.0, 0.0, -3.848], [-1.539, 5.442, -3.848], [0.0, 4.354, -3.848], [-1.539, 1.088, -3.848], [3.079, 4.354, -3.848], [1.539, 1.088, -3.848], [-1.539, 6.531, -2.309], [-3.079, 3.265, -2.309], [1.539, 2.177, -2.309], [0.0, 7.619, -2.309], [1.539, 6.531, -2.309], [0.0, 3.265, -2.309], [-1.539, 2.177, -2.309], [3.079, 3.265, -2.309], [-6.157, 4.354, -0.77], [-1.539, 5.442, -0.77], [3.079, 4.354, -0.77], [1.539, 1.088, -0.77], [-3.079, 4.354, -0.77], [1.539, 5.442, -0.77], [0.0, 4.354, -0.77], [-1.539, 1.088, -0.77], [1.539, 2.177, 0.77], [0.0, 7.619, 0.77], [-1.539, 2.177, 0.77], [3.079, 3.265, 0.77], [-1.539, 6.531, 0.77], [-3.079, 3.265, 0.77], [1.539, 6.531, 0.77], [0.0, 3.265, 0.77], [3.079, 4.354, 2.309], [1.539, 1.088, 2.309], [0.0, 4.354, 2.309], [-1.539, 1.088, 2.309], [-6.157, 4.354, 2.309], [-1.539, 5.442, 2.309], [-3.079, 4.354, 2.309], [1.539, 5.442, 2.309], [-1.539, 2.177, 3.848], [3.079, 3.265, 3.848], [1.539, 6.531, 3.848], [0.0, 3.265, 3.848], [1.539, 2.177, 3.848], [0.0, 7.619, 3.848], [-1.539, 6.531, 3.848], [-3.079, 3.265, 3.848], [-0.001, 4.351, 5.382], [-1.545, 1.083, 5.396], [-3.073, 4.356, 5.382], [1.539, 5.445, 5.388], [3.074, 4.35, 5.397], [-4.614, 5.44, 5.39], [-0.001, 0.004, 5.384], [-1.538, 5.441, 5.392], [-1.542, 6.547, 6.91], [1.538, 6.55, 6.913], [1.54, 2.173, 6.927], [-0.013, 3.232, 6.916], [-0.006, 7.62, 6.925], [-1.543, 2.146, 6.947], [-3.059, 3.26, 6.943], [3.08, 3.258, 6.958], [1.553, 5.414, 8.36], [-4.623, 5.393, 8.422], [0.013, 4.343, 8.413], [-3.067, 4.395, 8.421], [-1.485, 5.496, 8.465], [-0.02, 8.67, 8.493], [4.608, 5.43, 8.517], [3.047, 4.319, 8.534], [-1.085, 6.662, 9.973], [-1.37, 2.197, 10.067], [1.508, 5.906, 10.144], [1.631, 1.725, 10.158], [2.545, 3.509, 10.201], [-1.948, 4.436, 10.341], [0.455, 3.584, 10.476], [0.695, 7.922, 10.6], [-2.705, 6.68, 11.483], [-3.12, 2.475, 11.505], [-0.025, 1.339, 11.717], [-0.126, 5.632, 11.742], [2.259, 4.543, 12.256], [-3.909, 4.69, 12.488], [-0.854, 7.862, 12.653], [-0.942, 3.452, 12.646], [1.33, 6.878, 13.35], [4.246, 5.604, 13.408], [1.323, 2.553, 13.409], [-1.82, 5.594, 13.524], [0.393, 0.488, 14.256], [0.425, 4.804, 14.217], [-2.738, 3.365, 14.315], [3.42, 3.368, 14.247], [2.512, 5.602, 15.134], [-3.632, 5.6, 15.151], [-0.542, 2.579, 15.113], [-0.518, 6.943, 15.113], [1.619, 3.431, 16.02], [-4.54, 3.435, 16.026], [4.688, 4.741, 15.979], [-1.435, 4.742, 16.007], [-2.359, 2.581, 16.87], [-2.354, 6.936, 16.868], [0.697, 1.241, 16.882], [0.713, 5.596, 16.888], [-3.28, 4.84, 17.724], [2.88, 4.835, 17.726], [-0.195, 3.347, 17.742], [-0.202, 7.705, 17.73], [-1.118, 1.244, 18.587], [-1.113, 5.6, 18.593], [1.97, 2.585, 18.585], [1.968, 6.941, 18.588], [4.135, 3.435, 19.441], [-2.023, 3.435, 19.44], [-5.097, 4.744, 19.463], [1.063, 4.744, 19.469], [0.159, 2.58, 20.326], [0.16, 6.935, 20.328], [-2.948, 5.6, 20.348], [3.21, 5.601, 20.349], [-0.808, 4.85, 21.166], [5.35, 4.85, 21.166], [2.341, 3.374, 21.204], [-3.817, 3.374, 21.203]]}, "structure_relaxed_in_r2scan": {"lattice_angstrom": [[6.157, 4.354, 0.0], [-6.157, 4.354, 0.0], [0.271, 3.516, 35.46]], "species": ["Ni", "Ni", "Ni", "Ni", "Nb", "Nb", "Nb", "Nb", "Ni", "Ni", "Ni", "Ni", "Ni", "Ni", "C", "C", "Si", "Si", "Si", "Si", "Si", "Si", "Si", "Si", "C", "C", "C", "C", "C", "C", "C", "C", "Si", "Si", "Si", "Si", "Si", "C", "Si", "C", "Si", "C", "Si", "C", "Si", "C", "Si", "C", "Si", "C", "Si", "C", "Si", "C", "Si", "C", "Si", "C", "Si", "C", "Si", "C", "Si", "C", "Si", "C", "Si", "C", "Si", "C", "Si", "C", "Si", "C", "Si", "C", "Si", "C", "Si", "C", "Si", "C", "Si", "C", "Si", "C", "Si", "C", "Si", "C", "Si", "C", "Si", "C", "Si", "C", "Si", "C", "Si", "C", "Si", "Si", "Si", "C", "C", "Si", "C", "C", "C", "C", "Si", "Si", "C", "Si", "C", "Si", "Si", "Si", "Si", "Si", "C", "Ni", "Ni", "Ni", "Ni", "Ni", "Ni", "Ni", "Nb", "Nb", "Nb", "Nb", "Ni", "Ni", "Ni", "Ni", "Ni", "Ni", "Ni", "Ni", "Ni", "Ni", "Ni", "Ni", "Nb", "Nb", "Nb", "Nb", "Ni", "Ni", "Ni", "Ni", "Ni", "Ni", "Ni", "Ni", "Ni", "Ni", "Ni", "Ni", "Nb", "Nb", "Nb", "Nb", "Ni", "Ni", "Ni", "Ni", "Ni", "Ni", "Ni", "Ni"], "cartesian_positions_angstrom": [[4.183, 3.43, -13.399], [-1.974, 3.432, -13.404], [1.129, 6.434, -13.374], [1.128, 2.081, -13.373], [-5.97, 4.309, -12.629], [0.187, 4.311, -12.633], [-2.793, 5.57, -12.38], [3.365, 5.569, -12.38], [2.312, 3.397, -11.753], [-3.839, 3.397, -11.759], [-0.707, 2.219, -11.551], [-0.706, 6.569, -11.55], [1.399, 5.657, -10.675], [1.399, 1.298, -10.675], [-1.548, 5.451, -10.04], [-1.547, 1.097, -10.04], [-0.177, 4.143, -10.062], [-0.178, 8.496, -10.061], [3.052, 4.405, -9.917], [-3.105, 4.401, -9.919], [1.557, 6.508, -8.528], [1.557, 2.154, -8.53], [-1.539, 6.52, -8.488], [-1.538, 2.166, -8.488], [0.004, 3.24, -8.439], [0.003, 7.592, -8.439], [3.089, 3.276, -8.433], [-3.067, 3.275, -8.434], [1.548, 1.086, -6.943], [1.548, 5.438, -6.943], [-1.536, 1.089, -6.927], [-1.538, 5.443, -6.927], [0.007, 4.357, -6.931], [0.009, 0.002, -6.931], [3.084, 4.358, -6.906], [-3.074, 4.357, -6.907], [1.54, 6.53, -5.401], [0.003, 3.269, -5.386], [-1.534, 6.534, -5.391], [-3.077, 3.263, -5.379], [-1.535, 2.18, -5.391], [3.081, 3.262, -5.379], [1.54, 2.178, -5.4], [0.005, 7.623, -5.386], [-3.079, 4.354, -3.848], [1.539, 5.442, -3.848], [0.0, 0.0, -3.848], [-1.539, 5.442, -3.848], [0.0, 4.354, -3.848], [-1.539, 1.088, -3.848], [3.079, 4.354, -3.848], [1.539, 1.088, -3.848], [-1.539, 6.531, -2.309], [-3.079, 3.265, -2.309], [1.539, 2.177, -2.309], [0.0, 7.619, -2.309], [1.539, 6.531, -2.309], [0.0, 3.265, -2.309], [-1.539, 2.177, -2.309], [3.079, 3.265, -2.309], [-6.157, 4.354, -0.77], [-1.539, 5.442, -0.77], [3.079, 4.354, -0.77], [1.539, 1.088, -0.77], [-3.079, 4.354, -0.77], [1.539, 5.442, -0.77], [0.0, 4.354, -0.77], [-1.539, 1.088, -0.77], [1.539, 2.177, 0.77], [0.0, 7.619, 0.77], [-1.539, 2.177, 0.77], [3.079, 3.265, 0.77], [-1.539, 6.531, 0.77], [-3.079, 3.265, 0.77], [1.539, 6.531, 0.77], [0.0, 3.265, 0.77], [3.079, 4.354, 2.309], [1.539, 1.088, 2.309], [0.0, 4.354, 2.309], [-1.539, 1.088, 2.309], [-6.157, 4.354, 2.309], [-1.539, 5.442, 2.309], [-3.079, 4.354, 2.309], [1.539, 5.442, 2.309], [-1.539, 2.177, 3.848], [3.079, 3.265, 3.848], [1.539, 6.531, 3.848], [0.0, 3.265, 3.848], [1.539, 2.177, 3.848], [0.0, 7.619, 3.848], [-1.539, 6.531, 3.848], [-3.079, 3.265, 3.848], [0.0, 4.349, 5.388], [-1.542, 1.081, 5.395], [-3.072, 4.355, 5.382], [1.54, 5.443, 5.386], [3.077, 4.35, 5.4], [-4.613, 5.438, 5.386], [-0.0, 0.002, 5.388], [-1.537, 5.439, 5.389], [-1.533, 6.545, 6.909], [1.54, 6.545, 6.915], [1.544, 2.169, 6.925], [-0.008, 3.23, 6.917], [0.0, 7.621, 6.926], [-1.538, 2.145, 6.949], [-3.057, 3.254, 6.933], [3.087, 3.251, 6.953], [1.56, 5.404, 8.353], [-4.608, 5.392, 8.42], [0.031, 4.321, 8.432], [-3.066, 4.39, 8.407], [-1.466, 5.492, 8.463], [-0.009, 8.671, 8.507], [4.612, 5.433, 8.521], [3.055, 4.319, 8.53], [-1.053, 6.67, 9.942], [-1.408, 2.156, 10.089], [1.507, 5.882, 10.132], [1.662, 1.714, 10.163], [2.548, 3.507, 10.186], [-1.919, 4.41, 10.261], [0.451, 3.537, 10.486], [0.715, 7.906, 10.594], [-2.659, 6.678, 11.43], [-3.161, 2.519, 11.468], [-0.021, 1.327, 11.696], [-0.132, 5.632, 11.72], [2.261, 4.549, 12.218], [-3.915, 4.734, 12.492], [-0.859, 7.87, 12.652], [-0.968, 3.469, 12.624], [1.333, 6.893, 13.333], [4.225, 5.624, 13.366], [1.302, 2.572, 13.385], [-1.817, 5.621, 13.507], [0.379, 0.523, 14.256], [0.418, 4.826, 14.212], [-2.745, 3.36, 14.32], [3.403, 3.371, 14.246], [2.51, 5.615, 15.123], [-3.642, 5.612, 15.128], [-0.544, 2.592, 15.088], [-0.518, 6.96, 15.1], [1.612, 3.452, 16.02], [-4.541, 3.457, 16.027], [4.687, 4.75, 15.98], [-1.432, 4.752, 16.001], [-2.36, 2.598, 16.879], [-2.364, 6.95, 16.869], [0.689, 1.251, 16.882], [0.707, 5.611, 16.894], [-3.28, 4.86, 17.733], [2.876, 4.859, 17.734], [-0.202, 3.344, 17.751], [-0.209, 7.702, 17.742], [-1.123, 1.246, 18.59], [-1.123, 5.606, 18.594], [1.966, 2.593, 18.582], [1.966, 6.951, 18.592], [4.123, 3.448, 19.471], [-2.031, 3.446, 19.475], [-5.107, 4.748, 19.475], [1.052, 4.747, 19.475], [0.149, 2.592, 20.338], [0.148, 6.949, 20.34], [-2.957, 5.602, 20.376], [3.202, 5.603, 20.379], [-0.804, 4.885, 21.193], [5.353, 4.885, 21.192], [2.321, 3.364, 21.212], [-3.837, 3.364, 21.212]]}}], "notes_on_the_results": {"notes": ["the search could add or remove atoms at the chemical potentials given, as if from a reservoir, and the interface energy includes what that gained; had the two crystals been their only source, with pure elements left over, the same cells would give 1.96 J/m², or less if those elements reacted in turn"]}, "run_times": ["structure search with the learned potential PET-MAD (172 atoms): 1,146 s on 16 vCPUs (AMD EPYC).", "r²SCAN relaxation in our DFT code (172 atoms): 129 s on 16 vCPUs (AMD EPYC).", "r²SCAN single point in our DFT code (172 atoms): 1,068 s on 16 vCPUs (AMD EPYC)."]}